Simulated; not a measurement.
{"formula": "MgMo4Ir5", "space_group": "P4/mmm", "property": "electric field gradients and quadrupole couplings", "method": {"name": "r²SCAN", "program": "dft", "known_error": "In our tests on 74 crystals, 83 quadrupole couplings of various elements lay typically 10% from the measured ones, and within 25% four times in five, though small ones can be far off."}, "notes": ["Spin–orbit coupling is left out, which can move the gradients at and beside Ir. In our tests it moved some heavy elements' by next to nothing, and Bi's in Bi₂Se₃ by over half."], "caution": "Some of these results are doubtful; see the notes after them.", "structure": {"cell": {"a": 2.786, "c": 19.064}, "sites": [["Mg", "1a", 0, 0, 0], ["Mo", "2g", 0, 0, 0.1957], ["Mo", "2g", 0, 0, 0.3986], ["Ir", "1d", 0.5, 0.5, 0.5], ["Ir", "2h", 0.5, 0.5, 0.1015], ["Ir", "2h", 0.5, 0.5, 0.2989]], "relaxed_in": "r²SCAN", "starting_structure": "a calculated one from the Alexandria database"}, "values": {"sites": null}, "ground_state": {"method": "r²SCAN", "program": "dft", "energy_above_hull_meV_per_atom": 22, "magnetic_order": "none"}, "notes_on_the_results": {"notes": ["The gradients are for atoms at rest. Vzz is the tensor's principal value of largest size, in 10²¹ V/m², and η its asymmetry. C_Q is the size of eQVzz/h, for ¹⁹¹Ir, which has spin 3/2 and Q = +816 mb (Stone, IAEA, INDC(NDS)-0833, 2021). A site's number counts its element's sites in the structure's order. None is given as a value, since a gradient at Ir didn't settle.", "The gradient at Ir1 didn't settle, since its Vzz of about +0.67 changes by 0.20 on a coarser mesh of k-points.", "At Ir2, Vzz = +23.4 along c and η = 0, so ¹⁹¹Ir has C_Q = 462 MHz and its NQR line at 231 MHz.", "At Ir3, Vzz = +1.08 along c and η = 0, so ¹⁹¹Ir has C_Q = 21.4 MHz and its NQR line at 10.7 MHz. A coarser mesh of k-points changes it by 6%.", "By Löwdin's projections, Ir2's d orbitals hold 8.11 electrons, and dxy + dx²−y² − (dxz + dyz)/2 − dz² is −0.08, with z along the axis of Vzz; Ir3's d orbitals hold 7.86 electrons, and dxy + dx²−y² − (dxz + dyz)/2 − dz² is +0.01, with z along the axis of Vzz. These counts move charge from anions to cations, so they compare only between sites with like neighbours, and to about 0.03 electron. A positive imbalance makes Vzz more positive, but uneven p orbitals, which aren't counted, often outweigh it.", "Vzz at other sites: Mg −0.09, Mo1 +0.48, Mo2 +2.13.", "At another element's site that isn't called unsure, a coarser mesh of k-points may change the gradient by up to a quarter, or by 0.04 × 10²¹ V/m² where it is small."]}, "run_times": {"this_property": ["r²SCAN single point with electric field gradients (10 atoms, 2,646 k-points, 800 eV cutoff): 85 s on 16 vCPUs (AMD EPYC).", "r²SCAN single point with electric field gradients (10 atoms, 1,296 k-points, 800 eV cutoff): 2.9 min on 4 vCPUs (AMD EPYC).", "r²SCAN single point (10 atoms, 676 k-points): 27 s on 4 vCPUs (AMD EPYC).", "Together these used 36 vCPU-minutes."]}}